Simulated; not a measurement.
{"formula": "FeTiV4O12", "space_group": "C2", "property": "electric field gradients and quadrupole couplings", "method": {"name": "r²SCAN+U (U = 2.5 eV on Fe, 1.4 eV on Ti and 1 eV on V)", "program": "dft", "known_error": "In our tests on 74 crystals, none a known magnet or with a U, 83 quadrupole couplings lay typically 10% from the measured ones, but small ones can be far off, and in four salts with nearly degenerate d orbitals Fe's Mössbauer splittings were mostly 1.6 to 3 times too large."}, "notes": ["The gradients are for atoms at rest. Vzz is the tensor's principal value of largest size. A coupling is the size of eQVzz/h, for the isotope's tabulated quadrupole moment Q (Stone, IAEA, INDC(NDS)-0833, 2021). A site's number counts its element's sites in the structure's order.", "The gradients are those of the magnetic state, whose order, uneven filling of the orbitals or slight distortion can give a site a gradient or an asymmetry that the structure's symmetry forbids. Where it makes a site's atoms differ, the largest is given. An NQR line leaves out the hyperfine field of that order, which would split it.", "The remaining notes are on the crystal's structure and ground state.", "In our tests on oxides, the gap in r²SCAN with a U missed measured ones by 0.5 eV on average, and was about as often too wide as too narrow.", "r²SCAN+U can choose the wrong magnetic order, or give one to a crystal that really has none."], "caution": "Some of these results are doubtful; see the notes after them.", "structure": {"cell": {"a": 10.502, "b": 8.936, "c": 5.529, "beta": 108.79}, "sites": [["Fe", "2a", 0, -0.0052, 0], ["Ti", "2b", 0, 0.1675, 0.5], ["V", "4c", 0.2166, 0.6889, 0.0477], ["V", "4c", 0.2191, 0.4819, 0.5706], ["O", "4c", 0.1027, 0.0229, 0.3898], ["O", "4c", 0.1105, 0.165, 0.8641], ["O", "4c", 0.127, 0.3262, 0.468], ["O", "4c", 0.1504, 0.6238, 0.7399], ["O", "4c", 0.1614, 0.5897, 0.2529], ["O", "4c", 0.1823, 0.8766, 0.0723]], "relaxed_in": "r²SCAN+U (U = 2.5 eV on Fe, 1.4 eV on Ti and 1 eV on V)", "starting_structure": "a calculated one from the Alexandria database"}, "values": {"sites": {"Fe": {"Vzz_1e21_V_per_m2": 15.2, "asymmetry": 0.12}, "Ti": {"Vzz_1e21_V_per_m2": 1.46, "asymmetry": 0.79, "isotope": "49Ti", "quadrupole_coupling_size_MHz": 8.71, "highest_NQR_line_MHz": 1.74}, "V1": {"Vzz_1e21_V_per_m2": 3.7, "asymmetry": 0.08, "Vzz_axis": "at 78° to its shortest bond (to O)", "isotope": "51V", "quadrupole_coupling_size_MHz": 4.65, "highest_NQR_line_MHz": 0.995}, "V2": {"Vzz_1e21_V_per_m2": 2.62, "asymmetry": 0.69, "Vzz_axis": "at 45° to its shortest bond (to O)", "isotope": "51V", "quadrupole_coupling_size_MHz": 3.29, "highest_NQR_line_MHz": 0.67}, "O1": {"Vzz_1e21_V_per_m2": 3.27, "asymmetry": 0.71, "isotope": "17O", "quadrupole_coupling_size_MHz": 2.02, "highest_NQR_line_MHz": 0.562}, "O2": {"Vzz_1e21_V_per_m2": 2.45, "asymmetry": 0.89, "isotope": "17O", "quadrupole_coupling_size_MHz": 1.51, "highest_NQR_line_MHz": 0.408}, "O3": {"Vzz_1e21_V_per_m2": -2.48, "asymmetry": 0.86, "isotope": "17O", "quadrupole_coupling_size_MHz": 1.53, "highest_NQR_line_MHz": 0.416}, "O4": {"Vzz_1e21_V_per_m2": 3.75, "asymmetry": 0.6, "isotope": "17O", "quadrupole_coupling_size_MHz": 2.32, "highest_NQR_line_MHz": 0.656}, "O5": {"Vzz_1e21_V_per_m2": 3.62, "asymmetry": 0.41, "isotope": "17O", "quadrupole_coupling_size_MHz": 2.24, "highest_NQR_line_MHz": 0.651}, "O6": {"Vzz_1e21_V_per_m2": -3.83, "asymmetry": 0.5, "isotope": "17O", "quadrupole_coupling_size_MHz": 2.37, "highest_NQR_line_MHz": 0.68}}}, "ground_state": {"method": "r²SCAN+U", "program": "dft", "energy_above_hull_meV_per_atom": 62, "magnetic_order": "antiferromagnetic", "kind_of_order_is_decided_in_this_method": false}, "notes_on_the_results": {"notes": ["By Löwdin's projections, V1's d orbitals hold 3.22 electrons, and dxy + dx²−y² − (dxz + dyz)/2 − dz² is +0.12, with z along the axis of Vzz; V2's d orbitals hold 3.17 electrons, and dxy + dx²−y² − (dxz + dyz)/2 − dz² is +0.18, with z along the axis of Vzz. These counts move charge from anions to cations, so they compare only between sites with like neighbours, and to about 0.03 electron. A positive imbalance makes Vzz more positive, but uneven p orbitals, which aren't counted, often outweigh it.", "Where the asymmetry is near 1, Vzz's sign and axis say little.", "The remaining notes are on the crystal's structure and ground state.", "The magnetic order is undecided, since the lowest states are too close to rank with confidence.", "The gap depends on the order: in r²SCAN+U and on the same k-points, another state, with a net moment of 6.0 μB per formula unit, has a gap that is 0.12 eV narrower.", "The electrons with a U may settle in several states, and this is the lowest that a search found in this cell."]}, "run_times": {"this_property": ["r²SCAN+U single point with electric field gradients (36 atoms, 98 k-points, spin-polarised): 3.0 min on 16 vCPUs (AMD EPYC).", "r²SCAN+U single point (36 atoms, 98 k-points, spin-polarised): 2.9 min on 16 vCPUs (AMD EPYC).", "Together these used 94 vCPU-minutes."]}}